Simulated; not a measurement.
{"formula": "Ag2Ga2Te3Se", "space_group": "C2", "property": "point defect", "of": {"defect": "Te vacancy", "site": ["Te", "2a", 0, 0.7118, 0]}, "method": {"name": "HSE06 supercell at one k-point, with the atoms held where r²SCAN+rVV10 left them after a search in PBEsol, and corrected for its size", "program": "VASP 6.6.1, with our DFT code for the band gap and the permittivities, and pydefect 0.10.1 for the correction", "known_error": "Seven anion vacancies' levels were 0.5 eV from measured ones on average."}, "notes": ["Charges from +2 to −2 were calculated, in a supercell of 48 atoms whose images lie 11.6 Å apart. There, at one mean-value k-point, away from Γ, VASP relaxed 14 defect structures with PBEsol, and then, with r²SCAN+rVV10, the best at each charge that the defect held. A relaxation stops, often at its first step in the second functional, once it is predicted to gain under 4 meV more in the first or 8 meV in the second, and that gain is counted. One that runs out of steps may have up to 50 meV left. The size correction (after Kumagai and Oba) uses a static permittivity of 11.6 to 12.0 by axis. Of two sites it is on the one that is lowest at a charge of +2, by 0.09 eV in PBEsol. Its other charges were started only there, and on another site its levels may differ.", "Only the nearest neighbours are listed, so longer bonds may be left out.", "The remaining notes are on the crystal's structure and ground state.", "r²SCAN+rVV10 puts Cu's and Ag's filled d levels too high, so such a compound's gap is typically 0.6 to 1.1 eV too narrow, and can close.", "With spin–orbit coupling a gap in r²SCAN+rVV10 is usually too narrow, so it needn't be nearer the real one than the gap without."], "caution": "Some of these results are doubtful; see the notes after them.", "values": {"host_band_gap_eV": 1.26, "stable_charges": [2, 0, -1, -2], "transition_levels": [{"charges": "+2/0", "above_valence_band_eV": 0.4, "below_conduction_band_eV": 0.86}, {"charges": "0/-1", "above_valence_band_eV": 0.82, "below_conduction_band_eV": 0.44}, {"charges": "-1/-2", "above_valence_band_eV": 0.99, "below_conduction_band_eV": 0.27}]}, "structure": {"cell": {"a": 13.197, "b": 6.291, "c": 6.198, "beta": 117.02}, "sites": [["Ag", "4c", 0.1179, 0, 0.857], ["Ga", "4c", 0.1218, 0.4778, 0.3822], ["Te", "2a", 0, 0.7118, 0], ["Te", "4c", 0.2499, 0.7345, 0.7341], ["Se", "2b", 0, 0.2663, 0.5]], "relaxed_in": "r²SCAN+rVV10", "starting_structure": "a calculated one from the Open Quantum Materials Database"}, "ground_state": {"method": "r²SCAN+rVV10", "program": "our DFT code", "energy_above_hull_meV_per_atom": 9, "magnetic_order": "none"}, "notes_on_the_results": {"notes": ["VASP then ran HSE06 on six of the defect's structures and on the perfect cell, with the atoms held. Those are the states that were stable in r²SCAN or might become so, and the hybrid hasn't tested any other charge. The valence-band top is the perfect cell's highest level, moved by r²SCAN's step from its k-point to the true top, and the gap of 1.3 eV is HSE06's by our DFT code. These values leave out spin–orbit coupling, which narrows the ground state's gap by 0.14 eV.", "As the Fermi level rises through the gap, the defect's charge goes from +2 to 0, then −1, then −2. (+2/0) lies 0.40 eV above the valence-band top and 0.86 eV below the conduction-band bottom. It takes more than one electron at once (negative U), and there the charge +1 lies 0.42 eV higher. (0/−1) lies 0.82 eV above the valence-band top and 0.44 eV below the conduction-band bottom. (−1/−2) lies 0.99 eV above the valence-band top and 0.27 eV below the conduction-band bottom.", "Counting from the valence-band top, the study from r²SCAN+rVV10's energies, in the same gap, has (+2/0) at 0.27 eV; (0/−2) at 0.72 eV.", "At a charge of +2, its 2 nearest Ga (at first 2.63 Å away) move about 0.7 Å outwards, and its 2 nearest Ag (at first 2.78 Å away) move about 0.55 Å outwards. At a charge of 0, its 2 nearest Ga (at first 2.63 Å away) move about 0.6 Å inwards, and its 2 nearest Ag (at first 2.78 Å away) move about 0.55 Å outwards. At a charge of −1, with one unpaired electron and 52% of the atoms' spin on two Ga and two Te, one Ag atom nearby moves 1.6 Å towards the site, and then has 1 Ag at 2.68 Å, 2 Ga at 2.78 to 2.84 Å and 2 Te at 2.82 to 3.11 Å, while one other Ag atom moves 1.5 Å towards the site. At a charge of −2, one Ag atom nearby moves 1.5 Å towards the site, and then has 1 Ag at 2.70 Å, 2 Ga at 2.74 to 2.82 Å and 2 Te at 2.84 to 3.09 Å, while one other Ag atom moves 1.5 Å towards the site.", "That near the conduction-band bottom, and at so high a charge, (−1/−2) may not lie in the gap at all, given the error of the correction for the cell's size.", "The charge −1 is stable by only 0.09 eV, which is within this method's error, so it may not be stable at all."]}, "run_times": {"this_property": ["Our DFT code, r²SCAN single point, 2 runs (8 atoms): 12 s (48 k-points) and 27 s (180 k-points) on 4 vCPUs (AMD EPYC).", "Our DFT code, r²SCAN single point with band energies (8 atoms, 120 k-points, bands at 157 k-points): 16 s on 16 vCPUs (AMD EPYC).", "Our DFT code, r²SCAN single point with band energies, 2 runs (8 atoms): 22 s (120 k-points, bands at 5 k-points) and 23 s (75 k-points, bands at 4 k-points) on 4 vCPUs (AMD EPYC).", "Our DFT code, HSE06 single point with band energies (8 atoms, 75 k-points, bands at 1 k-point): 2.2 min on 16 vCPUs (AMD EPYC).", "Our DFT code, HSE06 single point (8 atoms, 75 k-points): 2.1 min on 16 vCPUs (AMD EPYC).", "Our DFT code, r²SCAN DFPT Γ-point phonons, permittivity and Born charges with their ground state (8 atoms, 180 k-points, further k-points of its own for the field's response): 4.6 min on 16 vCPUs (AMD EPYC).", "pydefect, finite-size charge corrections, 23 runs: 2 to 3 s each on 4 vCPUs, summing to 56 s.", "Its runs, timed or not, include those on the perfect crystal, and the semilocal search for the defect's structures."]}}